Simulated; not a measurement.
{"formula": "In3AlAs4", "space_group": "P-43m", "property": "a dopant's or impurity's charge states, levels and formation energy", "of": {"defect": "Ag on In's site"}, "series": ["Guests on In's site in In3AlAs4 (P-43m)", "Ag on In's site in different crystals"], "results": {"r²SCAN+rVV10": {"method": {"name": "r²SCAN+rVV10 supercell at one k-point, searched from several starting structures in PBEsol, corrected for its size, and set against HSE06's band edges, with the energies of the states that are stable or nearly so from a larger supercell of 96 atoms at four k-points", "program": "VASP 6.6.1 for the supercells and the alignment of the band edges, and our DFT code for the host's permittivities, gap in HSE06 and competing phases, with our own scripts for the search, the relaxations and the size correction", "known_error": "As it's run here, against 33 measured levels of 4d and 5d metals on a site (21 in Si or Ge), this method was 0.18 eV off on average, or 14% of the gap (35% at worst), and mostly too high, where guessing mid-gap is 26% off. Any that it didn't find in the gap (5) count as at its edge. That passed our mark. The tests of the method as it's run here weren't blind: the calculation, and our rules for which values count, were refined after results on those cases had been seen, though nothing was fitted to them. Formation energies were checked only for 8 interstitial 3d metals in Si, and were 0.43 eV (16%) from measured ones on average, and mostly too low.", "formation_energies": "They are VASP's, all raised by 0.02 eV, which is our DFT code's difference from it on single points at a charge of −1, each with its own elements. That is because VASP's PAW files here are lighter."}, "values": {"host_band_gap_in_HSE06_eV": 1.04, "stable_charges": [0, -1, -2], "further_charges_may_be_stable": true, "transition_levels": [{"charges": "0/-1", "above_valence_band_eV": null, "below_conduction_band_eV": null}, {"charges": "-1/-2", "above_valence_band_eV": 0.84, "below_conduction_band_eV": 0.2}], "formation_energy_with_fermi_level_at_valence_band_top_eV": {"0": null, "-1": 2.11, "-2": 2.95}, "formation_energy_with_fermi_level_in_mid_gap_eV": 1.59, "growth_for_these_energies": {"favours_the_defect": "most", "chemical_potentials_from_elements_at_0_K_eV": {"Ag": 0.0, "In": -0.72}, "in_equilibrium_with": ["the phases into which the crystal would decompose, in its place", "elemental Ag", "elemental As", "solid InAs from the Materials Project"]}, "unpaired_electrons": {"0": null, "-1": 1, "-2": 0}, "capture_of_a_carrier": {"check_of_the_relaxation_energy": {"method": "r²SCAN+rVV10 in VASP, on its own structures, corrected for each cell's size", "in_the_first_supercell_at_one_k_point_eV": 0.09, "in_96_atoms_with_four_k_points_eV": 0.08}, "charge_before": -2, "captures": "hole", "zero_phonon_line_eV": 0.84, "relaxation_energy_eV": 0.09, "mean_phonon_energy_meV": null, "huang_rhys_factor": null, "classical_barrier_to_nonradiative_capture_eV": null, "emission_peak_if_radiative_eV": 0.75, "emission_width_at_300_K_eV": 0.16}}, "bader_charges": {"method": "Bader's partition of r²SCAN+rVV10's density in our DFT code, on VASP's structures and spins, in units of e. They are usually much smaller than formal charges.", "by_the_cell's_charge": {"0": {"guest": 0.13, "atom_that_it_replaces": 0.84, "nearest_neighbours": [{"element": "As", "count": 4, "mean_charge": -0.98, "in_the_perfect_crystal": -1.15}]}, "−1": {"guest": 0.11, "atom_that_it_replaces": 0.84, "nearest_neighbours": [{"element": "As", "count": 4, "mean_charge": -1.05, "in_the_perfect_crystal": -1.15}]}, "−2": {"guest": 0.07, "atom_that_it_replaces": 0.84, "nearest_neighbours": [{"element": "As", "count": 4, "mean_charge": -1.11, "in_the_perfect_crystal": -1.15}]}}}, "second_code": {"method": "Our DFT code repeated the stable states in r²SCAN+rVV10 as single points on VASP's structures and spins, with its own PAW files and its own energies of the elements. It then searched each for a lower electronic state, with the spin free and the atoms held. The structures, the band edges, any change in a larger supercell and any hydrogen-like estimate are taken from the first calculation, so those aren't checked.", "levels_above_valence_band": {"(−1/−2)": {"VASP_eV": 0.84, "dft_eV": 0.83, "difference_as_percent_of_the_gap": -1.0}}, "formation_energy_from_the_elements_in_mid_gap": {"VASP_eV": 2.3, "dft_eV": 2.32, "difference_as_percent": 1.0}, "search_by_charge": {"0": "It found no state more than 0.05 eV lower.", "−1": "It found no state more than 0.05 eV lower.", "−2": "It found no state more than 0.05 eV lower."}}, "g0w0": {"method": "Our DFT code ran G₀W₀ from r²SCAN, without spin–orbit coupling, on the host's own cell, with a k-mesh of 3×3×3, and on the defect's closed shells, with the supercell's 48 sites and one k-point. A closed shell's quasiparticle gives the level with the atoms held, and our own code corrects that for the cell's size, taking its charge as a point. VASP's energy of the relaxation that follows is added where an electron leaves, and subtracted where one arrives. A level that takes several electrons at once is the mean of its steps. These levels weren't converged in the cell's size or checked against measurements, and a d or f level can depend strongly on the functional from which G₀W₀ starts.", "host's_gap_eV": 1.07, "levels": {"(−1/−2)": {"r²SCAN+rVV10's_level_as_percent_of_HSE06's_gap": 81, "G₀W₀'s_level_above_its_valence_band_eV": 0.81, "as_percent_of_its_gap": 75, "steps": [{"from_charge": -2, "to_charge": -1, "G₀W₀'s_level_with_the_atoms_held_eV": 0.63, "r²SCAN+rVV10's_relaxation_energy_eV": 0.09, "change_in_a_larger_supercell_eV": 0.09}]}}}}, "HSE06": {"method": {"name": "HSE06 supercell at one k-point, with the atoms relaxed from where r²SCAN+rVV10 left them after a search in PBEsol, and corrected for its size, with r²SCAN+rVV10's changes of energy in a larger supercell of 96 atoms at four k-points", "program": "Our DFT code, after the semilocal runs in VASP 6.6.1, with our own scripts for the search, the relaxations and the size correction", "known_error": "As it's run here, against 33 measured levels of 4d and 5d metals on a site (21 in Si or Ge), this method was 0.12 eV off on average, or 10% of the gap (32% at worst), and mostly too high, where guessing mid-gap is 26% off. Any that it didn't find in the gap (6) count as at its edge. That passed our mark. The tests of the method as it's run here weren't blind: the calculation, and our rules for which values count, were refined after results on those cases had been seen, though nothing was fitted to them."}, "values": {"host_band_gap_eV": 1.04, "stable_charges": [0, -1, -2], "transition_levels": [{"charges": "0/-1", "above_valence_band_eV": 0.35, "below_conduction_band_eV": 0.69, "doubt": "Its hole may be widely spread, which in so small a cell makes it too deep"}, {"charges": "-1/-2", "above_valence_band_eV": 0.76, "below_conduction_band_eV": 0.28}]}}, "DD-RSH-CAM": {"method": {"name": "DD-RSH-CAM supercell at one k-point, with the atoms relaxed from where r²SCAN+rVV10 left them after a search in PBEsol, and corrected for its size, with r²SCAN+rVV10's changes of energy in a larger supercell of 96 atoms at four k-points", "program": "Our DFT code, after the semilocal runs in VASP 6.6.1, with our own scripts for the search, the relaxations and the size correction", "known_error": "As it's run here, against 31 measured levels of 4d and 5d metals on a site (21 in Si or Ge), this method was 0.17 eV off on average, or 13% of the gap (32% at worst), and mostly too high, where guessing mid-gap is 25% off. Any that it didn't find in the gap (6) count as at its edge. That passed our mark. It gave no value for 2 more. The tests of the method as it's run here weren't blind: the calculation, and our rules for which values count, were refined after results on those cases had been seen, though nothing was fitted to them."}, "values": {"host_band_gap_eV": 1.15, "stable_charges": [0, -1, -2], "transition_levels": [{"charges": "0/-1", "above_valence_band_eV": 0.39, "below_conduction_band_eV": 0.76, "doubt": "Its hole may be widely spread, which in so small a cell makes it too deep"}, {"charges": "-1/-2", "above_valence_band_eV": 0.79, "below_conduction_band_eV": 0.36}]}}}, "formation_energy_from_the_elements_in_mid_gap": {"about": "The guest comes from its element at 0 K, and any atom that it replaces returns to its own, so no compound limits their chemical potentials. The Fermi level is in the middle of HSE06's gap, and each method has its own lowest charge there. The elements have r²SCAN's structures and magnetic orders in each method, but for weak moments and moves worth under 0.05 eV, and any change that r²SCAN found in a larger supercell is added in each. Unless it's noted otherwise, the r²SCAN and rev-vdW-DF2 values are VASP's, shifted by our DFT code's difference from it on single points in r²SCAN. The HSE06 value comes from the same code and supercells as its levels, with no dispersion forces. The rev-vdW-DF2 value comes from single points in VASP on r²SCAN's structures and spins, at each charge within 0.5 eV of the lowest in r²SCAN. HSE06's and rev-vdW-DF2's formation energies haven't been checked against measurements.", "r²SCAN+rVV10": {"program": "VASP, shifted towards our DFT code", "charge": -1, "energy_eV": 2.32}, "HSE06": {"program": "our DFT code", "charge": -1, "energy_eV": 2.29, "by_charge_with_fermi_level_at_valence_band_top_eV": {"0": 2.45, "−1": 2.8, "−2": 3.56}}, "rev-vdW-DF2": {"program": "VASP, shifted towards our DFT code", "charge": -1, "energy_eV": 1.86}, "agreement": {"on_the_sign": "they agree", "spread_eV": 0.46, "spread_as_percent_of_the_mean_size": 21}}, "explaining_quantities": {"about": "These are for the first supercell, and the charges that came out stable, except those whose energy is only an estimate. Each functional relaxes from the last one's structure, and stops once it's predicted to gain under 8 meV more (16 in r²SCAN, after its first step), so distances may be a few hundredths of an Å off its own minimum, or still the last one's. One k-point can split bonds that should be equal, by as much as 6% for a soft centre in a narrow gap, and so a splitting of that size doesn't show a real distortion. A guest's move off its site may be false too. Orbitals are Kohn–Sham ones at the supercell's one k-point, which misses the band edges, and count from that functional's own valence-band top with no correction for the cell's charge, so they aren't transition levels. The nearest atoms needn't all be bonded.", "host_band_edges_on_r²SCAN+rVV10's_structure_with_the_mean_potentials_aligned": {"r²SCAN+rVV10": {"valence_band_top_eV": 0.0, "conduction_band_bottom_eV": 0.74}, "HSE06": {"valence_band_top_eV": -0.17, "conduction_band_bottom_eV": 0.87}}, "host_static_permittivity_in_r²SCAN_principal_values": [13.6, 13.6, 13.6], "r²SCAN+rVV10": {"moments_and_shares": "within VASP's atomic spheres", "nearest_atoms_of_the_replaced_atom_Å": {"As": [2.62, 2.62, 2.62, 2.63]}, "by_charge": {"0": {"is_settled": false, "nearest_atoms_Å": {"As": [2.55, 2.55, 2.56, 2.56]}, "guest_off_its_site_Å": 0.03, "largest_move_of_a_host_atom_Å": 0.2, "the_cell's_moment_μB": 0, "highest_filled_orbital": {"eV": -0.28, "percent_on_the_guest": 13}, "lowest_empty_orbital": {"eV": 0.09, "percent_on_the_guest": 21}}, "-1": {"nearest_atoms_Å": {"As": [2.55, 2.56, 2.56, 2.56]}, "guest_off_its_site_Å": 0.01, "largest_move_of_a_host_atom_Å": 0.13, "the_cell's_moment_μB": 1, "moment_on_the_guest_μB": 0.13, "highest_filled_orbital": {"eV": 0.07, "percent_on_the_guest": 21}, "lowest_empty_orbital": {"eV": 0.3, "percent_on_the_guest": 24}}, "-2": {"nearest_atoms_Å": {"As": [2.55, 2.55, 2.55, 2.55]}, "guest_off_its_site_Å": 0.02, "the_cell's_moment_μB": 0, "highest_filled_orbital": {"eV": 0.29, "percent_on_the_guest": 25}, "lowest_empty_orbital": {"eV": 2.19, "percent_on_the_guest": 1}}}}, "HSE06": {"moments_and_shares": "Hirshfeld's and Voronoi's, in our DFT code", "nearest_atoms_of_the_replaced_atom_Å": {"As": [2.62, 2.62, 2.62, 2.63]}, "by_charge": {"0": {"no_atom_moved_in_this_functional": true, "nearest_atoms_Å": {"As": [2.55, 2.55, 2.56, 2.56]}, "guest_off_its_site_Å": 0.03, "largest_move_of_a_host_atom_Å": 0.2, "the_cell's_moment_μB": 0, "highest_filled_orbital": {"eV": -0.34, "percent_on_the_guest": 7}, "lowest_empty_orbital": {"eV": 0.31, "percent_on_the_guest": 14}}, "-1": {"no_atom_moved_in_this_functional": true, "nearest_atoms_Å": {"As": [2.55, 2.56, 2.56, 2.56]}, "guest_off_its_site_Å": 0.01, "largest_move_of_a_host_atom_Å": 0.13, "the_cell's_moment_μB": 1, "moment_on_the_guest_μB": 0.16, "highest_filled_orbital": {"eV": -0.01, "percent_on_the_guest": 13}, "lowest_empty_orbital": {"eV": 0.54, "percent_on_the_guest": 16}}, "-2": {"nearest_atoms_Å": {"As": [2.56, 2.56, 2.56, 2.57]}, "guest_off_its_site_Å": 0.01, "largest_move_of_a_host_atom_Å": 0.09, "the_cell's_moment_μB": 0, "highest_filled_orbital": {"eV": 0.2, "percent_on_the_guest": 15}, "lowest_empty_orbital": {"eV": 2.54, "percent_on_the_guest": 1}}}}, "DD-RSH-CAM": {"moments_and_shares": "Hirshfeld's and Voronoi's, in our DFT code", "nearest_atoms_of_the_replaced_atom_Å": {"As": [2.62, 2.62, 2.62, 2.63]}, "by_charge": {"0": {"nearest_atoms_Å": {"As": [2.56, 2.57, 2.57, 2.58]}, "guest_off_its_site_Å": 0.03, "largest_move_of_a_host_atom_Å": 0.2, "the_cell's_moment_μB": 0, "highest_filled_orbital": {"eV": -0.32, "percent_on_the_guest": 7}, "lowest_empty_orbital": {"eV": 0.4, "percent_on_the_guest": 12}}, "-1": {"nearest_atoms_Å": {"As": [2.57, 2.57, 2.57, 2.58]}, "guest_off_its_site_Å": 0.01, "largest_move_of_a_host_atom_Å": 0.13, "the_cell's_moment_μB": 1, "moment_on_the_guest_μB": 0.14, "highest_filled_orbital": {"eV": -0.01, "percent_on_the_guest": 11}, "lowest_empty_orbital": {"eV": 0.62, "percent_on_the_guest": 14}}, "-2": {"nearest_atoms_Å": {"As": [2.56, 2.57, 2.57, 2.57]}, "guest_off_its_site_Å": 0.02, "largest_move_of_a_host_atom_Å": 0.09, "the_cell's_moment_μB": 0, "highest_filled_orbital": {"eV": 0.19, "percent_on_the_guest": 13}, "lowest_empty_orbital": {"eV": 2.57, "percent_on_the_guest": 1}}}}}, "structure": {"host": {"relaxed_in": "r²SCAN+rVV10", "relaxed_by": "our DFT code", "cell": {"a": 5.973}, "sites": [["In", "3c", 0, 0.5, 0.5], ["Al", "1a", 0, 0, 0], ["As", "4e", 0.2392, 0.2392, 0.2392]], "starting_structure": "an ordered model of a disordered alloy, made by putting other elements into a structure from the Materials Project or the Crystallography Open Database and relaxing it with the learned potential PET-OMat"}, "defect_in_r²SCAN+rVV10": {"supercell_vectors_Å": [[-5.973, -5.973, 5.973], [-5.973, 5.973, 5.973], [-5.973, 0.0, -11.945]], "the_16_nearest_atoms_from_the_guest_by_charge_Å": {"0, not settled": [["As", -1.24, -1.58, 1.57], ["As", -1.22, 1.58, -1.59], ["As", 1.29, -1.57, -1.56], ["As", 1.26, 1.57, 1.58], ["In", -2.84, -2.97, 0.0], ["In", -2.87, 2.94, -0.03], ["In", -2.86, 0.01, -2.97], ["In", -2.86, -0.03, 2.97], ["In", 2.92, 2.94, 0.03], ["In", 2.9, -2.96, 0.0], ["In", 2.91, 0.01, 2.96], ["In", 2.91, -0.03, -2.96], ["Al", -0.03, 3.04, 3.05], ["Al", 0.08, 3.05, -3.05], ["Al", 0.05, -3.05, -3.05], ["Al", 0.01, -3.06, 3.06]], "-1": [["As", -1.29, -1.56, 1.55], ["As", 1.31, -1.56, -1.54], ["As", -1.29, 1.56, -1.56], ["As", 1.3, 1.55, 1.56], ["In", -2.9, 2.95, -0.04], ["In", -2.9, 0.02, -2.95], ["In", -2.9, -0.05, 2.96], ["In", 2.92, 2.94, 0.04], ["In", 2.91, 0.02, 2.96], ["In", -2.89, -2.98, 0.03], ["In", 2.91, -0.05, -2.96], ["In", 2.91, -2.98, -0.03], ["Al", 0.02, 3.02, -3.02], ["Al", 0.0, 3.01, 3.02], ["Al", 0.05, -3.03, -3.02], ["Al", -0.03, -3.03, 3.03]], "-2": [["As", 1.35, 1.51, 1.53], ["As", -1.36, 1.51, -1.53], ["As", 1.34, -1.55, -1.51], ["As", -1.35, -1.55, 1.51], ["In", 2.93, 2.94, 0.05], ["In", -2.94, 2.93, -0.05], ["In", 2.93, -0.09, -2.95], ["In", 2.93, 0.03, 2.95], ["In", -2.94, -0.09, 2.95], ["In", -2.94, 0.03, -2.96], ["In", 2.94, -3.0, -0.07], ["Al", -0.04, 2.96, -2.97], ["In", -2.94, -3.0, 0.07], ["Al", 0.03, 2.96, 2.98], ["Al", 0.06, -3.02, -2.99], ["Al", -0.07, -3.02, 2.99]]}}}, "notes": {"on all the methods": ["Charges from +4 to −4 were calculated, in a supercell of 48 atoms whose images lie 10.3 Å apart. There, at one mean-value k-point, away from Γ, VASP relaxed 56 defect structures with PBEsol, and then, with r²SCAN+rVV10, the best at each charge that the defect held. A relaxation stops, often at its first step in the second functional, once it is predicted to gain under 4 meV more in the first or 8 meV in the second (16 after its first step), and that gain is counted. One that runs out of steps may have up to 50 meV left. The size correction (after Kumagai and Oba) uses a static permittivity of 13.6. Of the structures in PBEsol, 24 began from random distortions, at charges of +1, 0, −1 and −2. Where PBEsol left other forms near the best there, the lowest few were relaxed in r²SCAN+rVV10 too. That stage found no clearly lower state that is counted.", "Only the nearest neighbours are listed, so longer bonds may be left out.", "Every value leaves out spin–orbit coupling, which in r²SCAN+rVV10 narrows the host's gap by 0.10 eV (14%).", "The host was relaxed with its symmetry kept. On a coarser k-mesh that both codes took, VASP's gap with the supercell's PAW files differs from our DFT code's in HSE06 by −0.013 eV (−1.3%), and in DD-RSH-CAM by −0.074 eV (−6.4%). The conduction-band bottom is set by our DFT code's gap, so depths below it from VASP's cells would change by as much against VASP's own.", "DD-RSH-CAM's share of exact exchange comes from the electronic permittivity in r²SCAN, and wasn't made self-consistent. Fitted to the screening in the random-phase approximation on r²SCAN's bands, its inverse range is 1.17 Å⁻¹.", "The search can still miss a lower structure. In 91 settled defects of a random sample, twelve further random starting structures at each charge that they held lowered the least energy at some Fermi level by over 0.1 eV in 11, in r²SCAN's first supercell. The median of those falls was 0.4 eV (17% of the gap), and the largest 1.9 eV. Counting unstable charges too, 27 of 424 states fell by over 0.1 eV. This record's values include no such further random structures.", "To scale any error here, 0.1 eV is 9.6% of this crystal's gap in HSE06. The tests and other runs of ours that the methods' notes cite mostly used earlier builds of the programs."], "on r²SCAN+rVV10": ["Aligned by the mean electrostatic potential, HSE06's valence-band top lies 0.17 eV below r²SCAN+rVV10's, and its conduction-band bottom 0.13 eV above r²SCAN+rVV10's, whose gap is 0.74 eV with the supercell's settings. Unless it is said below, a deep level stays put while those edges move, so its depth changes by that edge's shift.", "With r²SCAN+rVV10, VASP also relaxed the states that are stable or nearly so in a larger supercell, of 96 atoms whose images lie 14.6 Å apart, and corrected them likewise. That changed their energies by −0.35 eV at +1, −0.21 eV at 0, −0.10 eV at −1 and −0.01 eV at −2. In that cell they and the perfect crystal were last relaxed with four k-points in place of one, which by itself changed their energies by up to 0.01 eV, except that a state with a trapped or a widely spread carrier kept one, and takes that change from a state without it. The results include those changes, while the structures and the relaxation that follows a capture are the first cell's. Any other charge takes the change of the nearest one that was repeated. Counting from the valence-band top, the first cell alone gave (0/−1) not settled; (−1/−2) at 0.75 eV. Not all of that is settled. A still larger cell might move the formation energy by up to as much again, either way.", "At a charge of 0 the hole has a wide orbital made of the band's own states, so that hole's energy is counted from the valence-band top, and moves with it from r²SCAN to HSE06. It isn't clear whether one of its orbitals shifts with a band edge from r²SCAN to HSE06, which leaves its acceptor level (between 0.10 and 0.44 eV above the valence-band top) unsettled.", "At a charge of −2, it has 4 As at 2.55 Å, where In had 4 As at 2.63 Å. At a charge of −1, with one unpaired electron and 57% of the atoms' spin on one Ag and three As, it has 4 As at 2.56 Å, where In had 4 As at 2.63 Å. At a charge of 0, it has 4 As at 2.56 Å, where In had 4 As at 2.63 Å.", "These energies put the crystal 8 meV per atom above its competing phases of other formulas, which is within the functional's error, so it is taken as level with them, which narrows the chemical potentials' range or fixes them.", "At a charge of −2 the defect can capture a hole from the valence-band top, which frees 0.84 eV. The atoms then move, by 2.1 amu^½ Å in mass-weighted distance, and give 0.09 eV to phonons, so the emission peaks at 0.75 eV. Of that relaxation, 0.03 eV is the correction for the cell's size, mostly for the ions' polarisation beyond it. The motion and its forces are only those within the cell. They relax too little within the cell for the phonons' energy to be told from noise, but by a classical estimate the band is 0.16 eV wide at half its height at 300 K. As it came, that energy is 20 meV, for a Huang–Rhys factor of 4.5, which is only for information. The two states' parabolas cross 1.5 eV up, which is the classical barrier to capture without light. Any error in HSE06's gap passes into these energies. This isn't the light of a transition within Ag's own d or f shells, which wasn't calculated. With so little relaxation the barrier can't be told from noise either. In our tests of an earlier version of this method in GaN, emission peaks were 0.15 to 0.9 eV too low, or 4 to 26% of its gap.", "Where Ag has a partly filled d or f shell, its levels are less sure, since r²SCAN misplaces such a shell. The spin isn't settled, since in the first supercell, with two unpaired electrons the charge of 0 lies only about 0.11 eV higher than with none. That near the conduction-band bottom, and at so high a charge, (−1/−2) may not lie in the gap at all, given the error of the correction for the cell's size.", "These numbers aren't settled, and are only for information. Counted from the valence-band top, the runs put the level (0/−1) at 0.10 eV.", "With the Fermi level at the valence-band top, the formation energy is 3.60 eV at a charge of +3 and 2.59 eV at +2. By these runs those charges are never stable, and in a larger cell the defect may not keep them.", "The chemical potentials rest on energies at 0 K in r²SCAN+rVV10, by our DFT code, of the elements, the host and any competing phases, each relaxed within its symmetry and searched for lower magnetic states in small cells. Those phases were picked from lists of known and predicted crystals by earlier calculations and learned potentials' estimates, so one may have been missed. Unmeasured cells that seem to be only the host with a little of the guest weren't counted."], "on HSE06": ["Our DFT code then relaxed the perfect cell and eight of the defect's structures in HSE06, on the same lattice but without dispersion forces. The perfect cell's atoms hardly moved. The valence-band top and the gap of 1.04 eV are HSE06's by our DFT code for the crystal's own cell, whose atoms were relaxed likewise, but on a k-mesh and with its symmetry kept. That hardly changed the gap.", "A carrier that is widely spread in r²SCAN isn't shown to be localised in the hybrid. In so small a cell such a hole's exchange with itself and the size correction tend to make its level too deep, and it may really be shallow.", "At each structure's end our DFT code searched for a lower electronic state, with the net spin free. The atoms were held in that search, so it can miss a state that is lower only once they have moved. For the states that count it found none more than 0.03 eV lower.", "With r²SCAN+rVV10, VASP also relaxed the states that are stable or nearly so in a larger supercell, of 96 atoms whose images lie 14.6 Å apart, and corrected them likewise. That changed their energies by −0.35 eV at +1, −0.21 eV at 0, −0.10 eV at −1 and −0.01 eV at −2. In that cell they and the perfect crystal were last relaxed with four k-points in place of one, which by itself changed their energies by up to 0.01 eV, except that a state with a trapped or a widely spread carrier kept one, and takes that change from a state without it. HSE06 wasn't run in that cell, and its energies at those charges are given the same changes. Any other charge takes the change of the nearest one that was repeated.", "As the Fermi level rises through the gap, the defect's charge goes from 0 to −1, then −2. (0/−1) lies 0.35 eV above the valence-band top and 0.69 eV below the conduction-band bottom. (−1/−2) lies 0.76 eV above the valence-band top and 0.28 eV below the conduction-band bottom. No positive state was found to be stable in the gap (though the crossing (+1/0) lies only 0.08 eV inside the valence band).", "Counting from the valence-band top, the study from r²SCAN+rVV10's energies, in the same gap, has (0/−1) at 0.10 eV; (−1/−2) at 0.84 eV. Not all of that study's levels are settled.", "At a charge of −2, it has 4 As at 2.56 Å, where In had 4 As at 2.63 Å. At a charge of −1, with one unpaired electron and 62% of the atoms' spin on one Ag and four As, it has 4 As at 2.56 Å, where In had 4 As at 2.63 Å. At a charge of 0, it has 4 As at 2.56 Å, where In had 4 As at 2.63 Å.", "The defect's own relaxation in HSE06 gained 0.02 eV at +4, 0.03 eV at +3, 0.02 eV at +2, 0.02 eV at +1, 0.00 eV at 0, 0.00 eV at −1 and 0.01 eV at −2.", "The following capture's numbers are only for information, and aren't settled, since a carrier has a wide orbital, which so small a cell confines. At a charge of 0 the defect can capture an electron from the conduction-band bottom, which frees 0.69 eV. The atoms then move, by 1.8 amu^½ Å in mass-weighted distance, and give 0.08 eV to phonons, so the emission peaks at 0.60 eV. Of that relaxation, 0.03 eV is the correction for the cell's size, mostly for the ions' polarisation beyond it. The motion and its forces are only those within the cell. They relax too little within the cell for the phonons' energy to be told from noise, but by a classical estimate the band is 0.16 eV wide at half its height at 300 K. As it came, that energy is 23 meV, for a Huang–Rhys factor of 3.6, which is only for information. The two states' parabolas cross 1.1 eV up, which is the classical barrier to capture without light. Any error in HSE06's gap passes into these energies.", "Where Ag has a partly filled d or f shell, its levels are less sure, since its starting structures and spins come from semilocal functionals, and a hybrid too can misplace such a shell. That near the conduction-band bottom, and at so high a charge, (−1/−2) may not lie in the gap at all, given the error of the correction for the cell's size."], "on DD-RSH-CAM": ["Our DFT code then relaxed the perfect cell and eight of the defect's structures in DD-RSH-CAM, on the same lattice but without dispersion forces. The perfect cell's atoms hardly moved. The valence-band top and the gap of 1.15 eV are DD-RSH-CAM's by our DFT code for the crystal's own cell, whose atoms were relaxed likewise, but on a k-mesh and with its symmetry kept. That hardly changed the gap. DD-RSH-CAM's share of exact exchange falls from 100% at short range to 9% at long range, which is the inverse of the crystal's electronic permittivity, and is half way between at 0.4 Å.", "A carrier that is widely spread in r²SCAN isn't shown to be localised in the hybrid. In so small a cell such a hole's exchange with itself and the size correction tend to make its level too deep, and it may really be shallow.", "At each structure's end our DFT code searched for a lower electronic state, with the net spin free. The atoms were held in that search, so it can miss a state that is lower only once they have moved. For the states that count it found none more than 0.03 eV lower.", "With r²SCAN+rVV10, VASP also relaxed the states that are stable or nearly so in a larger supercell, of 96 atoms whose images lie 14.6 Å apart, and corrected them likewise. That changed their energies by −0.35 eV at +1, −0.21 eV at 0, −0.10 eV at −1 and −0.01 eV at −2. In that cell they and the perfect crystal were last relaxed with four k-points in place of one, which by itself changed their energies by up to 0.01 eV, except that a state with a trapped or a widely spread carrier kept one, and takes that change from a state without it. DD-RSH-CAM wasn't run in that cell, and its energies at those charges are given the same changes. Any other charge takes the change of the nearest one that was repeated.", "As the Fermi level rises through the gap, the defect's charge goes from 0 to −1, then −2. (0/−1) lies 0.39 eV above the valence-band top and 0.76 eV below the conduction-band bottom. (−1/−2) lies 0.79 eV above the valence-band top and 0.36 eV below the conduction-band bottom. No positive state was found to be stable in the gap (though the crossing (+1/0) lies only 0.02 eV inside the valence band).", "Counting from the valence-band top, the study from r²SCAN+rVV10's energies, in HSE06's gap of 1.0 eV, has (0/−1) at 0.10 eV; (−1/−2) at 0.84 eV. That puts (0/−1) 0.93 eV and (−1/−2) 0.20 eV below HSE06's conduction-band bottom. Not all of that study's levels are settled.", "At a charge of −2, it has 4 As at 2.57 Å, where In had 4 As at 2.63 Å. At a charge of −1, with one unpaired electron and 62% of the atoms' spin on four As and one Ag, it has 4 As at 2.57 Å, where In had 4 As at 2.63 Å. At a charge of 0, it has 4 As at 2.57 Å, where In had 4 As at 2.63 Å.", "The defect's own relaxation in DD-RSH-CAM gained 0.03 eV at +4, 0.04 eV at +3, 0.03 eV at +2, 0.03 eV at +1, 0.01 eV at 0, 0.01 eV at −1 and 0.01 eV at −2.", "The following capture's numbers are only for information, and aren't settled, since a carrier has a wide orbital, which so small a cell confines. At a charge of 0 the defect can capture an electron from the conduction-band bottom, which frees 0.76 eV. The atoms then move, by 1.7 amu^½ Å in mass-weighted distance, and give 0.08 eV to phonons, so the emission peaks at 0.68 eV. Of that relaxation, 0.02 eV is the correction for the cell's size, mostly for the ions' polarisation beyond it. The motion and its forces are only those within the cell. They relax too little within the cell for the phonons' energy to be told from noise, but by a classical estimate the band is 0.15 eV wide at half its height at 300 K. As it came, that energy is 23 meV, for a Huang–Rhys factor of 3.4, which is only for information. The two states' parabolas cross 1.5 eV up, which is the classical barrier to capture without light. Any error in DD-RSH-CAM's gap passes into these energies.", "Where Ag has a partly filled d or f shell, its levels are less sure, since its starting structures and spins come from semilocal functionals, and a hybrid too can misplace such a shell."]}, "run_times": ["HSE06 single point, with a search for lower states, in our DFT code, 2 runs (48 atoms): 197 to 428 s each on 8 vCPUs (AMD EPYC, Intel Xeon).", "HSE06 relaxation, with a search for lower states, in our DFT code, 9 runs (48 atoms): 168 to 2,229 s each on 8 vCPUs (AMD EPYC, Intel Xeon).", "HSE06 band edges of the host in our DFT code, 2 runs (8 atoms): 11 to 29 s each on 16 vCPUs (AMD EPYC, Intel Xeon).", "HSE06 relaxation of the host's own cell in our DFT code (8 atoms): 22 s on 8 vCPUs (Intel Xeon).", "DD-RSH-CAM single point, with a search for lower states, in our DFT code, 2 runs (48 atoms): 288 to 290 s each on 8 vCPUs (AMD EPYC, Intel Xeon).", "DD-RSH-CAM relaxation, with a search for lower states, in our DFT code, 9 runs (48 atoms): 293 to 2,819 s each on 8 vCPUs (AMD EPYC, Intel Xeon).", "DD-RSH-CAM band edges of the host in our DFT code, 2 runs (8 atoms): 16 to 19 s each on 16 vCPUs (AMD EPYC, Intel Xeon).", "DD-RSH-CAM relaxation of the host's own cell in our DFT code (8 atoms): 57 s on 8 vCPUs (Intel Xeon).", "HSE06 single point of a reference in our DFT code, 2 runs (1 atoms): 9 to 15 s each on 8 vCPUs (AMD EPYC).", "r²SCAN+rVV10 single point, with a search for lower states, in our DFT code, 4 runs (48 atoms): 51 to 205 s each on 8 vCPUs (AMD EPYC, Intel Xeon).", "r²SCAN+rVV10 single point of a reference in our DFT code, 2 runs (1 atoms): 3 to 4 s each on 8 vCPUs (AMD EPYC).", "G₀W₀ of the host in our DFT code (8 atoms): 12 s on 16 vCPUs (AMD EPYC).", "G₀W₀ of a doped supercell in our DFT code (48 atoms): 166 s on 16 vCPUs (AMD EPYC)."]}